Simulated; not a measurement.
{"material": "amorphous C₇₄H₂₆ at 1.792 g/cm³", "family": "covalent amorphous films", "design": {"base": "C", "second": "H", "second_percent": 26, "third": null, "third_percent": 0, "fourth": null, "fourth_percent": 0, "packing": 62}, "nominal_atomic_percent": {"C": 74.0, "H": 26.0}, "method": "One cell of this glass, which learned potentials quenched from the melt and DFT then relaxed. One cell's values scatter about the glass's. Springs hindered gas molecules from forming while it was hot, and where there is Si they also hinder any O from bonding to C or H. The density is an input. So fast a quench leaves far more dangling bonds than a real film has, and the composition may really crystallise or unmix. VASP then calculated the cells in r²SCAN+rVV10 at one k-point, without spin. A cell counts as relaxed if no force is over 0.15 eV/Å. A learned potential proposes how the ions follow a strain or a field, and directions in which it slides are pinned. That can leave one cell's modulus a fifth too high. The moduli are Voigt's averages, an upper bound. Neighbours are counted within 0.4 Å of the sum of their covalent radii but not across four-membered rings, and their means are over the atoms other than hydrogen. The mean bond length averages each kind of bond's median, and leaves out bonds to hydrogen. The formation energy is from the elements' crystals and molecules, whose runs had their own cutoff and k-meshes, with no correction. The electrons' responses are plain r²SCAN's. The spectrum is of independent electrons on a finer mesh, with the empty bands raised by HSE06's shift. The index is at 633 nm, from ε∞ in a finite field, with that spectrum's dispersion. A defect's absorption can pull a cell's index below √ε∞.", "check_against_measurements": {"summary": "Against measurements on deposited films, at their measured densities, this method's mean error, and its root-mean-square error in a change, were: Young's modulus 15% high and 31% (9 cases, and 4 with no value); index 31% high and 76% (10 cases, and 7 with no value); dielectric constant κ 4% low and 23% (13 cases, and 1 with no value). Over amorphous materials of all sorts, they were 1% high and 2% for 50 bond lengths, and 1% high and 13% for 53 coordination numbers. The index did no better than predicting no change. No formation energy or thermal conductivity was compared.", "properties": {"Young's modulus": {"bar": "missed, with an error in a change of 31%, against a bar of 22% and 143% for predicting no change", "least_change_taken_as_resolved": "37%"}, "dielectric constant κ": {"bar": "missed, with an error in a change of 23%, against a bar of 15% and 40% for predicting no change", "least_change_taken_as_resolved": "27%"}, "mean bond length": {"bar": "missed, with an error in a change of 2.7% among films, against a bar of 2% and 22% for predicting no change", "least_change_taken_as_resolved": "4%"}, "mean coordination number": {"bar": "missed, with an error in a change of 13% (15% among films), against a bar of 10% and 69% for predicting no change", "least_change_taken_as_resolved": "17%"}}, "failed": {"refractive index": "an error in a change of 76%, against a bar of 3.5% and 18% for predicting no change"}}, "atoms_in_the_cell": {"C": 91, "H": 32}, "density_g_per_cm3": 1.792, "youngs_modulus_gpa": 117.283, "mean_coordination": 3.187, "mean_bond_length_angstrom": 1.447, "formation_energy_ev_per_atom": 0.322, "pressure_gpa": 0.025, "bulk_modulus_gpa": 74.55, "shear_modulus_gpa": 47.376, "failures": [], "structure_from_the_learned_potential": {"cubic_cell_side_angstrom": 10.14, "positions_angstrom": {"C": [[1.549, 2.073, 4.879], [5.087, 8.871, 2.258], [6.894, 1.986, 1.416], [6.466, 8.667, 7.109], [1.431, 1.137, 2.607], [3.18, 0.469, 4.096], [1.032, 3.959, 8.122], [1.099, 7.512, 1.043], [7.953, 5.616, 9.239], [1.394, 6.781, 7.592], [5.591, 5.442, 1.977], [8.728, 4.496, 8.732], [7.309, 2.056, 5.202], [3.251, 4.212, 9.326], [6.622, 7.424, 0.763], [5.981, 4.032, 2.214], [2.33, 4.659, 8.395], [0.554, 0.11, 9.149], [9.529, 4.865, 6.287], [4.318, 0.827, 6.914], [8.51, 0.836, 2.811], [2.599, 1.194, 5.182], [3.388, 2.853, 9.722], [0.98, 2.947, 5.885], [7.18, 6.607, 3.955], [4.546, 9.786, 1.288], [4.6, 8.627, 3.597], [1.213, 0.46, 0.248], [5.004, 6.685, 7.929], [9.867, 4.06, 4.05], [4.964, 4.062, 4.369], [3.815, 6.502, 8.801], [6.199, 6.057, 0.669], [4.005, 5.37, 9.839], [6.815, 2.368, 3.859], [7.58, 2.412, 7.687], [3.055, 1.129, 6.603], [2.72, 0.622, 2.715], [9.044, 5.069, 3.535], [9.901, 4.857, 7.754], [6.871, 5.159, 9.962], [2.609, 6.011, 7.981], [6.386, 3.234, 1.101], [0.09, 0.129, 6.683], [1.353, 2.827, 7.205], [2.577, 0.763, 0.18], [9.006, 0.81, 6.546], [8.217, 6.961, 6.59], [0.567, 0.695, 1.517], [0.467, 3.323, 3.113], [3.369, 0.359, 1.417], [5.212, 7.392, 4.141], [8.653, 5.87, 5.782], [0.07, 6.356, 8.099], [10.114, 3.923, 5.438], [7.479, 7.897, 9.92], [6.017, 7.878, 1.96], [7.652, 3.27, 8.915], [1.231, 8.318, 5.571], [7.159, 7.761, 6.188], [0.427, 9.419, 5.556], [0.933, 0.458, 7.884], [5.712, 3.446, 6.638], [5.969, 6.694, 2.963], [6.66, 3.807, 9.92], [8.934, 0.477, 4.131], [0.85, 3.949, 1.93], [6.645, 7.672, 4.789], [0.368, 5.231, 1.652], [8.188, 5.805, 4.406], [2.005, 7.807, 6.681], [2.349, 6.355, 6.545], [5.594, 7.808, 7.597], [6.871, 2.714, 6.45], [9.37, 5.654, 2.324], [2.819, 1.702, 9.196], [4.729, 5.695, 0.806], [8.49, 1.427, 7.697], [8.363, 1.098, 5.292], [7.332, 1.662, 2.712], [2.071, 1.552, 7.747], [8.986, 7.264, 7.875], [1.068, 2.108, 3.561], [8.922, 3.323, 9.678], [3.909, 9.436, 4.417], [5.952, 3.484, 3.526], [9.313, 0.644, 1.661], [8.119, 6.98, 9.058], [1.166, 6.185, 0.914], [4.795, 3.953, 5.716], [9.891, 9.652, 4.325]], "H": [[3.587, 7.445, 9.301], [9.304, 8.308, 7.824], [0.357, 8.001, 1.66], [8.879, 6.579, 2.046], [5.462, 3.617, 7.68], [8.847, 3.504, 0.597], [4.99, 9.736, 0.297], [4.216, 4.637, 3.833], [0.037, 9.04, 3.483], [5.406, 5.77, 7.499], [0.835, 3.55, 9.105], [6.915, 8.643, 4.336], [7.713, 8.951, 9.853], [3.827, 9.106, 5.443], [1.796, 8.144, 0.514], [1.246, 7.723, 4.664], [5.039, 0.618, 6.14], [1.642, 3.506, 1.335], [2.137, 5.7, 5.712], [8.801, 0.601, 0.711], [3.896, 4.38, 6.138], [9.819, 9.617, 9.246], [8.931, 1.176, 8.637], [2.725, 8.48, 7.15], [1.964, 5.769, 0.328], [9.689, 2.618, 9.422], [0.198, 6.368, 9.179], [7.203, 1.364, 0.593], [4.582, 6.789, 4.789], [6.661, 9.702, 7.339], [4.664, 0.812, 7.939], [3.915, 2.703, 0.518]]}}, "structure_relaxed_by_dft": {"cubic_cell_side_angstrom": 10.14, "positions_angstrom": {"C": [[1.494, 2.036, 4.858], [5.083, 8.86, 2.242], [6.859, 1.962, 1.399], [6.501, 8.66, 7.09], [1.406, 1.099, 2.574], [3.16, 0.464, 4.086], [1.001, 3.938, 8.112], [1.123, 7.483, 1.11], [7.932, 5.618, 9.217], [1.391, 6.732, 7.509], [5.55, 5.423, 1.96], [8.71, 4.478, 8.716], [7.31, 2.052, 5.196], [3.237, 4.179, 9.297], [6.632, 7.437, 0.756], [5.979, 4.028, 2.196], [2.313, 4.623, 8.346], [0.542, 0.021, 9.12], [9.508, 4.854, 6.259], [4.326, 0.921, 6.888], [8.468, 0.785, 2.801], [2.557, 1.164, 5.172], [3.37, 2.826, 9.706], [0.934, 2.921, 5.859], [7.161, 6.586, 3.919], [4.535, 9.766, 1.265], [4.596, 8.63, 3.587], [1.186, 0.398, 0.232], [4.993, 7.027, 8.265], [9.821, 4.009, 4.02], [5.027, 4.139, 4.376], [3.719, 6.506, 8.805], [6.149, 6.065, 0.634], [3.974, 5.337, 9.81], [6.815, 2.369, 3.846], [7.605, 2.407, 7.68], [3.035, 1.13, 6.596], [2.682, 0.583, 2.696], [9.018, 5.037, 3.492], [9.884, 4.841, 7.733], [6.846, 5.153, 9.947], [2.623, 5.966, 7.89], [6.371, 3.219, 1.079], [0.069, 0.075, 6.653], [1.312, 2.799, 7.194], [2.558, 0.709, 0.157], [9.009, 0.791, 6.533], [8.221, 6.978, 6.55], [0.538, 0.638, 1.487], [0.408, 3.263, 3.079], [3.346, 0.324, 1.393], [5.203, 7.385, 4.136], [8.669, 5.871, 5.743], [0.07, 6.329, 8.068], [10.071, 3.877, 5.413], [7.496, 7.899, 9.929], [6.025, 7.884, 1.958], [7.675, 3.259, 8.909], [1.208, 8.265, 5.523], [7.167, 7.757, 6.137], [0.368, 9.346, 5.535], [0.916, 0.395, 7.867], [5.872, 3.632, 6.639], [5.946, 6.678, 2.943], [6.646, 3.796, 9.905], [8.876, 0.422, 4.124], [0.812, 3.895, 1.896], [6.636, 7.664, 4.756], [0.346, 5.184, 1.61], [8.187, 5.803, 4.365], [2.02, 7.765, 6.624], [2.357, 6.306, 6.464], [5.457, 8.075, 7.639], [6.917, 2.748, 6.446], [9.337, 5.612, 2.273], [2.772, 1.675, 9.189], [4.706, 5.685, 0.778], [8.505, 1.405, 7.691], [8.338, 1.078, 5.284], [7.305, 1.639, 2.698], [2.034, 1.517, 7.737], [8.993, 7.256, 7.847], [1.033, 2.067, 3.538], [8.929, 3.311, 9.697], [3.921, 9.451, 4.412], [5.973, 3.5, 3.508], [9.278, 0.557, 1.651], [8.112, 6.973, 9.03], [1.191, 6.153, 0.952], [4.953, 4.166, 5.732], [9.801, 9.564, 4.318]], "H": [[3.262, 7.318, 9.385], [9.332, 8.293, 7.812], [0.341, 7.97, 1.682], [8.865, 6.549, 1.998], [5.702, 3.919, 7.673], [8.832, 3.488, 0.617], [4.974, 9.699, 0.27], [4.242, 4.676, 3.847], [10.079, 8.942, 3.474], [5.851, 6.461, 8.618], [0.81, 3.54, 9.106], [6.909, 8.64, 4.304], [7.762, 8.952, 9.874], [3.86, 9.133, 5.447], [1.871, 8.128, 0.666], [1.223, 7.675, 4.609], [5.055, 0.749, 6.107], [1.627, 3.463, 1.321], [2.212, 5.676, 5.595], [8.75, 0.486, 0.707], [4.129, 4.716, 6.17], [9.828, 9.498, 9.226], [8.945, 1.144, 8.632], [2.752, 8.44, 7.081], [2.032, 5.747, 0.418], [9.719, 2.616, 9.459], [0.234, 6.38, 9.146], [7.158, 1.328, 0.574], [4.565, 6.781, 4.781], [6.941, 9.58, 7.473], [4.698, 0.954, 7.906], [3.891, 2.678, 0.512]]}}, "run_times": ["melt and quenches on learned NEPs in LAMMPS, and an anneal on PET-MAD-S 1.6, 6 runs (123 atoms): 4,365 to 5,507 s each on 4 vCPUs (AMD EPYC, Intel Xeon).", "r²SCAN+rVV10 relaxation in VASP, 6 runs (123 atoms): 331 to 696 s each on 16 vCPUs (AMD EPYC, Intel Xeon).", "r²SCAN response to a field in VASP, with no result, 3 runs: 62 to 4,517 s each on 16 vCPUs (AMD EPYC, Intel Xeon).", "r²SCAN+rVV10 elastic constants in VASP, 6 runs (123 atoms): 693 to 1,086 s each on 16 vCPUs (AMD EPYC, Intel Xeon).", "HSE06 levels in VASP, 4 runs (123 atoms): 85 to 561 s each on 16 vCPUs (AMD EPYC, Intel Xeon).", "r²SCAN optical spectrum in VASP, 4 runs (123 atoms): 287 to 436 s each on 16 vCPUs (AMD EPYC, Intel Xeon).", "r²SCAN response to a field in VASP (123 atoms): 2,960 s on 16 vCPUs (AMD EPYC).", "a step, with no result: 6,063 s on 16 vCPUs (AMD EPYC)."]}